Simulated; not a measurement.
{"formula": "VFe4Al3", "space_group": "P4/mmm", "property": "magnetic moments under pressure", "method": {"name": "r²SCAN, from cells of slightly less and more volume with the shape and atoms relaxed, at 0 K", "program": "dft", "known_error": "In our tests of r²SCAN on three strongly magnetic metals, the net moment's fall with pressure was within 12% of the measured one in two of them, but three times too small in YFe₂, and in 29 crystals whose d ln m/d ln V was 1 or more, another meta-GGA found no magnetic order in half, and typically differed by a factor of two in the rest."}, "notes": ["The remaining notes are on the crystal's structure and ground state.", "r²SCAN puts the magnetic metals Cr, Fe and Co too low in energy beside many of their compounds, so one that has been made can seem unstable, most of all where that element is among its competing phases.", "r²SCAN can give a metal moments that are too large, or that the real one lacks, and can choose the wrong order."], "caution": "Some of these results are doubtful; see the notes after them.", "values": {"log_moment_slope_with_log_volume": null, "hydrostatic_bulk_modulus_GPa": null}, "structure": {"cell": {"a": 2.846, "c": 11.782}, "sites": [["V", "1a", 0, 0, 0], ["Fe", "2h", 0.5, 0.5, 0.1152], ["Fe", "2h", 0.5, 0.5, 0.3708], ["Al", "1b", 0, 0, 0.5], ["Al", "2g", 0, 0, 0.241]], "relaxed_in": "r²SCAN", "starting_structure": "a calculated one from the Alexandria database"}, "ground_state": {"method": "r²SCAN", "program": "dft", "energy_above_hull_meV_per_atom": 73, "magnetic_order": "antiferromagnetic"}, "notes_on_the_results": {"notes": ["Under pressure the cell's shape doesn't follow smoothly, so the numbers that follow may be far off, and don't count as results. With 2% less and more volume (steps of 0.02 in ln V), and the shape and atoms relaxed, in the same magnetic order, the pressure changes by +3.05 and −1.92 GPa, which is a bulk modulus of 124 GPa. Each 1% of volume changes a by 0.31% and c by 0.38%. The integral of the spin density's size, which is 0.74 μB per atom, changes by −10.05% when squeezed and by +18.93% when stretched. Those make no single slope, as where the spin state changes. The squeezed side alone gives a d ln m/d ln V of 5.02 and the stretched side 9.46, and neither counts as a result.", "The remaining notes are on the crystal's structure and ground state.", "In its magnetic order, a distortion strains the crystal by up to 0.9%, which is averaged out in the structure that is given."]}, "run_times": {"this_property": ["r²SCAN relaxation in a fixed cell, 8 runs (16 atoms, 486 k-points, spin-polarised): from 48 s to 93 s (both of those: 3 steps) on 16 vCPUs (AMD EPYC), summing to 9.8 min."]}}